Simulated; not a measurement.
{"formula": "Na3H2I", "space_group": "Immm", "property": "effective masses", "method": {"name": "r²SCAN without spin–orbit coupling or phonons, as the bare bands' conductivity masses, averaged over each edge's carriers at 300 K", "program": "The DFT code and BoltzTraP2 26.3.1", "known_error": "In our tests against HSE06 with spin–orbit coupling, r²SCAN's mean masses were 8% off for the electrons of 12 semiconductors and 13% off for the holes of nine, which were mostly too light."}, "notes": ["A carrier's mass is the harmonic mean over directions.", "The distance to the next band is the least at one k-point, among the states within 0.1 eV of the edge.", "Spin–orbit coupling on its heavy atoms can change the masses markedly.", "Coordinates of k are in the reciprocal axes of the conventional cell.", "The remaining notes are on the crystal's structure and ground state.", "The gap in r²SCAN is typically 20 to 30% too narrow, by our tests."], "structure": {"cell": {"a": 4.288, "b": 4.712, "c": 12.08}, "sites": [["Na", "2a", 0, 0, 0], ["Na", "4j", 0.5, 0, 0.2735], ["H", "4i", 0, 0, 0.1913], ["I", "2c", 0.5, 0.5, 0]], "relaxed_in": "r²SCAN", "starting_structure": "a calculated one from the Alexandria database"}, "values": {"electron_mass_mₑ": 0.48, "electron_masses_by_direction_mₑ": {"along a": 0.42, "along b": 0.46, "along c": 0.57}, "electron_density_of_states_mass_mₑ": 0.86, "effective_density_of_conduction_states_at_300_K_per_cm3": 2e+19, "conduction_bottom_at": "zone-boundary point k = (0.5, 0.5, 0)", "distance_to_the_next_conduction_band_eV": 0.83, "hole_mass_mₑ": 2.0, "hole_masses_by_direction_mₑ": {"along b": 1.2, "along a": 2.2, "along c": 4.0}, "hole_density_of_states_mass_mₑ": 2.1, "effective_density_of_valence_states_at_300_K_per_cm3": 7.5e+19, "valence_top_at": "Γ", "distance_to_the_next_valence_band_eV": 0.2}, "ground_state": {"method": "r²SCAN", "program": "dft", "energy_above_hull_meV_per_atom": 23, "magnetic_order": "none"}, "run_times": {"this_property": ["r²SCAN single point with band energies, 6 runs (6 atoms, 72 k-points): from 7 s (bands at 93 k-points) to 20 s (bands at 320 k-points) on 4 vCPUs, summing to 68 s.", "BoltzTraP2, band interpolation and Boltzmann transport (6 atoms, 4 bands, 651 irreducible k-points): 31 s on 4 vCPUs (AMD EPYC).", "Together these used 6.6 vCPU-minutes."]}}